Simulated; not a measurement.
{"formula": "CsZnBr3", "space_group": "C2/m", "property": "electric field gradients and quadrupole couplings", "method": {"name": "r²SCAN+rVV10", "program": "dft", "known_error": "In our tests on 74 crystals, 83 quadrupole couplings of various elements lay typically 10% from the measured ones, and within 25% four times in five, though small ones can be far off."}, "notes": ["The gradients are for atoms at rest. Vzz is the tensor's principal value of largest size. A coupling is the size of eQVzz/h, for the isotope's tabulated quadrupole moment Q (Stone, IAEA, INDC(NDS)-0833, 2021). A site's number counts its element's sites in the structure's order.", "The remaining notes are on the crystal's structure and ground state.", "The gap of a halide in r²SCAN+rVV10 is typically 25 to 35% too narrow, by our tests."], "caution": "Some of these results are doubtful; see the notes after them.", "values": {"sites": {"Cs": {"Vzz_1e21_V_per_m2": 3.82, "asymmetry": 0.59, "isotope": "133Cs", "quadrupole_coupling_size_MHz": 0.316, "highest_NQR_line_MHz": 0.065}, "Zn": {"Vzz_1e21_V_per_m2": 3.51, "asymmetry": 0.83, "isotope": "67Zn", "quadrupole_coupling_size_MHz": 10.4, "highest_NQR_line_MHz": 2.82}, "Br1": {"Vzz_1e21_V_per_m2": -22.2, "asymmetry": 0.04, "Vzz_axis": "at 89° to its shortest bond (to Zn)", "isotope": "79Br", "quadrupole_coupling_size_MHz": 165, "highest_NQR_line_MHz": 82.7}, "Br2": {"Vzz_1e21_V_per_m2": 25.1, "asymmetry": 0.18, "Vzz_axis": "towards a neighbouring Zn", "isotope": "79Br", "quadrupole_coupling_size_MHz": 187, "highest_NQR_line_MHz": 94.1}}}, "structure": {"cell": {"a": 11.791, "b": 10.12, "c": 5.748, "beta": 90.12}, "sites": [["Cs", "4i", 0.1777, 0, 0.7397], ["Zn", "4g", 0, 0.3379, 0], ["Br", "4i", 0.3912, 0, 0.2294], ["Br", "8j", 0.1194, 0.2111, 0.2426]], "relaxed_in": "r²SCAN+rVV10", "starting_structure": "a calculated one from the Open Quantum Materials Database"}, "ground_state": {"method": "r²SCAN+rVV10", "program": "dft", "energy_above_hull_meV_per_atom": 0, "magnetic_order": "none"}, "notes_on_the_results": {"notes": ["By Löwdin's projections, Br1's p orbital along the axis of Vzz holds 1.93 electrons, and the two across it 1.81 each on average; Br2's p orbital along the axis of Vzz holds 1.74 electrons, and the two across it 1.89 each on average. These counts move charge from anions to cations, so they compare only between sites with like neighbours, and to about 0.03 electron. In our tests an imbalance of under 0.2 electron followed the gradient poorly.", "Where the asymmetry is near 1, Vzz's sign and axis say little.", "The remaining notes are on the crystal's structure and ground state.", "Learned potentials relaxed some other structures of this formula and put them higher, and DFT didn't calculate them, so one may still be lower."]}, "run_times": {"this_property": ["r²SCAN+rVV10 single point with electric field gradients (10 atoms, 120 k-points): 4 s on 16 vCPUs (AMD EPYC).", "r²SCAN+rVV10 single point (10 atoms, 120 k-points): 11 s on 16 vCPUs (Intel Xeon).", "Together these used 4.0 vCPU-minutes."]}}